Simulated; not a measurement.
{"formula": "LiFeGeO4", "space_group": "Imma", "property": "magnetic ground state among collinear orders", "method": {"name": "r²SCAN+U (U = 2.5 eV on Fe)", "program": "dft", "known_error": "On oxides and halides with a U in our tests, it told rightly whether a magnet has a net moment or is an antiferromagnet in 158 of 184, missed measured ordered moments by 0.3 μB on average, and gave an order to 10 of 11 that really have none. Its competing phases and elements may have used any of our builds. Put on one zero, their energies agreed within 0.13 meV per atom in nine of ten, but about one magnetic run in fifty ended in another state."}, "notes": ["The moments are spins alone, and a site's is that within a sphere whose radius is about 0.4 of its atom's shortest bond.", "A label such as O1 counts that element's sites, in the structure's order.", "In our tests on oxides, the gap in r²SCAN with a U missed measured ones by 0.5 eV on average, and was about as often too wide as too narrow."], "caution": "Some of these results are doubtful; see the notes after them.", "values": {"magnetic_order": "antiferromagnetic", "kind_of_order_is_decided_in_this_method": true, "net_moment_μB_per_formula_unit": 0.0, "site_moments_μB": {"Fe": [4.0, -4.0], "O1": [0.09, -0.09], "O2": [0.2, -0.2]}, "list_of_orders": [{"order": "the ground state's order (spins opposed in none of the Fe–Fe pairs at 2.96 Å, all at 5.07 Å and none at 5.76 Å)", "energy_meV_per_magnetic_atom": -12.1}, {"order": "spins opposed in none of the Fe–Fe pairs at 2.96 Å, half at 5.07 Å and all at 5.76 Å", "energy_meV_per_magnetic_atom": -7.3}, {"order": "spins opposed in half of the Fe–Fe pairs at 2.96 Å, half at 5.07 Å and all at 5.76 Å", "energy_meV_per_magnetic_atom": -6.2}, {"order": "spins opposed in half of the Fe–Fe pairs at 2.96 Å, half at 5.07 Å and none at 5.76 Å", "energy_meV_per_magnetic_atom": -5.3}, {"order": "spins opposed in all of the Fe–Fe pairs at 2.96 Å, none at 5.07 Å and none at 5.76 Å", "energy_meV_per_magnetic_atom": -4.6}, {"order": "parallel spins", "energy_meV_per_magnetic_atom": 0}]}, "structure": {"cell": {"a": 5.763, "b": 5.929, "c": 8.34}, "sites": [["Li", "4e", 0, 0.25, 0.6163], ["Fe", "4a", 0, 0, 0], ["Ge", "4c", 0.25, 0.25, 0.25], ["O", "8h", 0, 0.0328, 0.2452], ["O", "8i", 0.2348, 0.25, 0.0243]], "relaxed_in": "r²SCAN+U (U = 2.5 eV on Fe)", "starting_structure": "a calculated one, made by putting other elements into a structure from the Materials Project or the Crystallography Open Database and relaxing it with the learned potential PET-OMat"}, "ground_state": {"method": "r²SCAN+U", "program": "dft", "energy_above_hull_meV_per_atom": 20}, "notes_on_the_results": {"notes": ["By their coarse meshes of k-points, the list's energies can be several meV off.", "Spins are parallel out to 2.96 Å, and opposed in all of the Fe–Fe pairs at 5.07 Å and in none at 5.76 Å. The spins form alternating (001) layers, 4.2 Å apart.", "This is the lowest state found from nine collinear starts. The list's distances and energies, per Fe, are from rougher runs with fewer k-points, on the structure relaxed from parallel spins. With the full k-points, and relaxed only where that promised a gain, this state lies 12.0 meV per Fe below parallel spins. Relaxing this order promised next to no gain, so its structure is the one to which the parallel start relaxed. The list leaves out further states, from +0.1 up."]}}